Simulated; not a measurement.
{"formula": "PuSbOSe2", "space_group": "P4/nmm", "property": "Bader charges", "method": {"name": "r²SCAN+rVV10, with Bader's analysis of the density", "program": "our DFT code", "known_error": "In our tests on over 100 crystals, our DFT code's and VASP's mean charges of an element differed by 0.01 e in the median, and by about 0.3 e at most, in perchlorates, where our DFT code's match a calculation with all the electrons."}, "notes": ["Sites are numbered by element in the order of the structure's list, and are given only where an element's atoms differ by 0.05 e or more.", "A Bader charge is not an oxidation state: in a salt it's usually smaller, and in an alloy it also counts how the atoms share the space.", "Our own script averages the atoms' charges, and gives any maximum of the density on a bond between two like atoms of a non-metal or metalloid to those atoms.", "Electrons between the atoms, as in an electride, count as an atom's unless the density has a maximum there.", "The values leave out spin–orbit coupling.", "The remaining notes are on the crystal's structure and ground state.", "A partly filled 5f shell has several states in r²SCAN, and a calculation can end in one that is up to 0.1 eV per atom above the lowest, with another gap and another ranking of the magnetic orders.", "r²SCAN puts the filled 5f levels of plutonium too high and the empty ones too low, which can close a gap, and then makes its magnetic order unreliable.", "r²SCAN+rVV10 can give a metal moments that are too large, or that the real one lacks, and can choose the wrong order."], "caution": "The crystal's structure or ground state is in some doubt; see the notes after the results.", "values": {"mean_charges_e": {"Pu": 2.08, "Sb": 0.92, "O": -1.3, "Se": -0.85}, "charges_of_unlike_sites_e": {"Se1": -0.7, "Se2": -1.0}, "mean_basin_volumes_Å3": {"Pu": 18.8, "Sb": 22.8, "O": 11.5, "Se": 29.2}}, "structure": {"origin_choice": 2, "cell": {"a": 4.009, "c": 13.883}, "sites": [["Pu", "2c", 0.25, 0.25, 0.0876], ["Sb", "2c", 0.25, 0.25, 0.6253], ["O", "2a", 0.75, 0.25, 0], ["Se", "2c", 0.25, 0.25, 0.3854], ["Se", "2c", 0.25, 0.25, 0.8129]], "relaxed_in": "r²SCAN+rVV10", "starting_structure": "a calculated one from the Alexandria database"}, "ground_state": {"method": "r²SCAN+rVV10", "program": "our DFT code", "energy_above_hull_meV_per_atom": 6, "magnetic_order": "ferromagnetic", "kind_of_order_is_decided_in_this_method": false}, "notes_on_the_results": {"notes": ["The remaining notes are on the crystal's structure and ground state.", "The ground state's moments on plutonium are the spins alone, without the orbital moments that spin–orbit coupling brings. The real moments on plutonium, and their order, may be quite different, or they may vanish.", "The magnetic order is undecided, since an order that lay near or below parallel spins in rougher runs has no final run on this structure."]}, "run_times": {"this_property": ["Our DFT code, r²SCAN+rVV10 single point with Bader charges (40 atoms, 108 k-points, spin-polarised): 13 min on 16 vCPUs (Intel Xeon)."]}}